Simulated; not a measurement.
{"formula": "USb", "space_group": "Pm-3m", "property": "phonon-limited electrical resistivity", "method": {"name": "An attempt at harmonic phonons and their coupling to each spin's electrons by linear response in PBEsol, without spin–orbit coupling, and then at the Boltzmann equation with the spins held as they came out, whose result our own script scales to the converged plasma energies", "program": "dft"}, "notes": ["Magnons and disorder of the spins are left out. They add to the resistivity and mix the two spins' currents, the more so the nearer the ordering temperature is, which isn't calculated here. PBEsol treats the f electrons of U as ordinary band electrons, which is wrong where they are nearly localised. Spin–orbit coupling, which mixes the spins, is left out too, and may matter with U.", "The second relaxation and the linear response have no dispersion forces.", "These numbers are for spins that are held in order, which can itself make directions differ. If the real crystal orders only below 300 K, or not at all, then at 300 K its current isn't polarised, and any disordered moments may scatter more than the phonons do.", "It's in PBEsol since we don't run r²SCAN's linear response on magnets.", "The remaining notes are on the crystal's structure and ground state.", "A real form can lie above another if it is made at high pressure or temperature. DFT can also misrank two forms, as r²SCAN puts rutile above anatase, and hcp Co above bcc.", "A partly filled 5f shell has several states in r²SCAN, and a calculation can end in one that is up to 0.1 eV per atom above the lowest, with another gap and another ranking of the magnetic orders. In our tests, r²SCAN's volumes for metals with moments on uranium ran from 4% too small to 7% too large.", "DFT can miss strong correlation in the 5f bands of uranium, so the real states at the Fermi level may be quite different.", "r²SCAN+rVV10 can give a metal moments that are too large, or that the real one lacks, and can choose the wrong order."], "caution": "Some of these results are doubtful; see the notes after them.", "values": {"resistivity_300K_microohm_cm": null}, "structure": {"cell": {"a": 3.738}, "sites": [["U", "1a", 0, 0, 0], ["Sb", "1b", 0.5, 0.5, 0.5]], "relaxed_in": "r²SCAN+rVV10", "starting_structure": "a calculated one from the Materials Project"}, "ground_state": {"method": "r²SCAN+rVV10", "program": "dft", "energy_above_hull_meV_per_atom": 107, "magnetic_order": "ferromagnetic"}, "notes_on_the_results": {"notes": ["No value is given. Its Fermi surface has features that are too fine for the mesh. There were 4 runs, in which the phonons' mesh, the k-points and the Fermi surface's mesh stood for supercells of the following widths. At 16, 47 and 124 Å, the Fermi surface wasn't well resolved. At 16, 47 and 166 Å, the same happened. At 16, 47 and 218 Å, the same happened. At 16, 47 and 290 Å, the run lacked the memory.", "The run's numbers follow all the same. They may be far off.", "The DFT code relaxed the crystal again in PBEsol, starting from the ground state's magnetic order, where its volume is 5.6% smaller. The moments within its atoms' spheres are 17% below the ground state's, and its net moment is 2.81 μB per formula unit, against the ground state's 3.01. Linear response gave its harmonic phonons and their coupling to each spin's electrons, on a mesh that stands for a supercell 16 Å wide.", "With the spins held as they came out, the Boltzmann equation gives a perfect crystal 44.6 μΩ cm from phonons at 300 K. The mean free path, weighted by the current, is 5.58 nm.", "Carriers, in PBEsol: those of the majority spin have a plasma energy of 1.27 eV and 1.07 states per eV per atom, with λ = 0.090 and λ_tr = 0.11. Those of the minority have a plasma energy of 2.09 eV and 0.20 states per eV per atom, with λ = 0.34 and λ_tr = 0.34. λ_tr counts each collision by how much it turns the current.", "By Ziman's formula, each spin's conductivity goes as its plasma energy squared over λ_tr. If only phonons scatter, and no collision flips a spin, the current's spin polarisation is then +6%.", "By Drude's formula, the resistivity is scaled from the plasma energies on the Fermi surface's mesh to the converged ones. On half as many points along each axis of that mesh, it differs by 3%. For a spin that carries much of the current, the density of states on the mesh for the Fermi surface is 23% below the converged one, so λ is probably about as much too low. These numbers are from the run at 16, 47 and 218 Å. At q = (0.5, 0, 0) and q = (0.5, 0.5, 0) in the reciprocal axes of the cell that is given, where a distortion would double the primitive cell, the phonons are merely interpolated, so an instability there could be missed.", "The remaining notes are on the crystal's structure and ground state.", "The crystal lies 107 meV per atom above another structure of this formula, one from the Materials Project in space group R-3m.", "The ground state's moments on uranium are the spins alone, without the orbital moments that spin–orbit coupling brings. The real moments on uranium, and their order, may be quite different, and in many such metals they vanish.", "Spin–orbit coupling takes the ground state's density of states at the Fermi level from 0.24 to 0.34 per eV per atom."], "on_the_method": {"known_error": "It leaves out magnons and disorder of the spins, and in our tests it gave 0.24 to 0.79 times the measured resistivities of seven magnets that are ordered at 300 K, and Fe's current a polarisation of 21%, against 77% measured in a film (arXiv:2412.20531), but no crystal in those tests has f electrons among its bands. Those runs had passed the checks that this one failed."}}, "run_times": {"this_property": ["PBEsol single point (2 atoms, 256 k-points, spin-polarised): 5 s on 4 vCPUs (Intel Xeon).", "PBEsol relaxation, 2 runs (2 atoms, spin-polarised): 34 s (2,048 k-points, 6 steps) and 42 s (4,394 k-points, 4 steps) on 4 vCPUs (Intel Xeon).", "PBEsol DFPT electron–phonon coupling with its ground state and Boltzmann resistivity, 2 runs (2 atoms, 1,458 k-points, 54-point q-mesh, spin-polarised): 6.8 min (27,648-point fine k- and q-mesh) and 44 min (65,536-point fine k- and q-mesh) on 16 vCPUs (AMD EPYC).", "PBEsol DFPT electron–phonon coupling with its ground state and Boltzmann resistivity (2 atoms, 1,458 k-points, 54-point q-mesh, 148,176-point fine k- and q-mesh, spin-polarised): 66 min on 60 vCPUs (Intel Xeon).", "PBEsol DFPT electron–phonon coupling with its ground state and Boltzmann resistivity, out of memory (2 atoms, 1,458 k-points, 54-point q-mesh, spin-polarised): 7.5 min on 60 vCPUs (Intel Xeon).", "Together these used 87 vCPU-hours."]}}